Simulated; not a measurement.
{"formula": "Ca(OH)2", "space_group": "C2/c", "property": "orbital make-up of the electronic states", "method": {"name": "r²SCAN, with Löwdin's projections of the states", "program": "our DFT code", "known_error": "In our tests on 61 crystals, our DFT code and VASP agreed within 0.05 eV on a centre and 1 point on a share nine times in ten, but another choice of orbitals often changes a share by 10 to 60% of itself, and typically moves a centre by 0.1 eV, or by 0.3 for an early metal's d and 0.7 for a metal's p."}, "notes": ["Our DFT code projects the states on free atoms' orbitals, made orthogonal by Löwdin's method, and our own script averages over energy, so counts and shares are approximate.", "A shell's centre is the mean energy of the middle 80% of its filled states, over all its element's atoms, and its marks are the means around their 10% and 90% points. Its count includes its share of the bonds, so a formally empty shell has one too.", "What a shell has below the lowest energy that is counted, as in the 2s bands of N, O and F, is left out, so its count can be short.", "Energies are from the valence-band top, and states are counted down to −12 eV. A shell may have gaps between its marks, so its centre is a mean and needn't be a level. Weight in a distant band can pull a mark far out, and the centre too.", "The shares of the highest filled and the lowest empty state are means over any states that are degenerate with them. Those within 0.3 eV can differ, since a flatter band nearby can outweigh that state.", "The empty d shell of Ca is projected on for the shares, and not for the counts.", "The d shell of Ca is wide enough to take in part of the neighbours' states, so its weight in the filled states can be too high.", "The remaining notes are on the crystal's structure and ground state.", "The gap in r²SCAN is typically 20 to 30% too narrow, by our tests."], "caution": "Some of these results are doubtful; see the notes after them.", "structure": {"cell": {"a": 9.551, "b": 7.06, "c": 6.177, "beta": 111.8}, "sites": [["Ca", "8f", 0.183, 0.1305, 0.2169], ["O", "8f", 0.0994, 0.171, 0.527], ["O", "8f", 0.1576, 0.4097, 0.9974], ["H", "8f", 0.0418, 0.2512, 0.5905], ["H", "8f", 0.0824, 0.4954, 0.4253]], "relaxed_in": "r²SCAN", "starting_structure": "a calculated one from the Open Quantum Materials Database"}, "values": {"filled_shells": {"O 2p": {"electrons_per_atom": 5.2, "centre_eV": -1.81, "lower_mark_eV": -4.9, "upper_mark_eV": -0.3}, "H 1s": {"electrons_per_atom": 0.3, "centre_eV": -4.73, "lower_mark_eV": -5.2, "upper_mark_eV": -3.9}}, "shares_within_0.3_eV_of_the_valence_band_top_percent": {"O 2p": 96, "Ca 3d": 3, "the rest": 1}, "shares_within_0.3_eV_of_the_conduction_band_bottom_percent": {"H 1s": 19, "O 2p": 7, "Ca 3d": 1, "the rest": 73}, "shares_of_the_highest_filled_state_percent": {"O 2p": 97, "Ca 3d": 2, "the rest": 1}, "shares_of_the_lowest_empty_state_percent": {"H 1s": 18, "O 2p": 5, "the rest": 77}}, "ground_state": {"method": "r²SCAN", "program": "our DFT code", "energy_above_hull_meV_per_atom": 20, "magnetic_order": "none"}, "notes_on_the_results": {"notes": ["The rest of the states lies in shells that aren't named, such as most elements' outer s, or in no orbital, as between the atoms. At the conduction-band bottom it is so large that the named shells are a poor description. Most metals' empty p shells aren't projected on, so their neighbours' counts and shares take in part of that weight.", "The remaining notes are on the crystal's structure and ground state.", "The crystal lies 20 meV per atom above another structure of this formula, a measured one (COD 1001769) in space group P-3m1."]}, "run_times": {"this_property": ["Our DFT code, r²SCAN single point with density of states, 2 runs (20 atoms, 5×5×5 k-mesh, 10×10×10 k-mesh for the density of states): 22 to 23 s each on 16 vCPUs (AMD EPYC).", "Of these, the runs added for the analysis of the shells (methods run: r²SCAN) used 5.9 vCPU-minutes.", "Of these, the runs added for the analysis of the band edges (methods run: r²SCAN) used 6.1 vCPU-minutes.", "A calculation may also rest on runs that weren't added for it."]}}